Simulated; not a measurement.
{"formula": "RbKFe2I8", "space_group": "C2/m", "property": "band gap", "method": {"name": "HSE06, without phonons or spin–orbit coupling, but for the values that name the coupling", "program": "dft", "known_error": "In our tests on 44 magnetic insulators of 3d metals, HSE06 missed the measured gap, mostly an edge of absorption, by 0.7 eV on average, and was usually too wide."}, "notes": ["Whether the gap is direct is judged in the zone of the magnetic cell, which is twice as large as the crystal's primitive cell and folds its bands.", "That is with the moments along c, and is only an estimate, since a magnet's band edges may be other states in the two methods.", "The remaining notes are on the crystal's structure and ground state.", "r²SCAN+U+rVV10 can choose the wrong magnetic order, or give one to a crystal that really has none."], "caution": "The crystal's structure or ground state is in some doubt; see the notes after the results.", "values": {"band_gap_eV": 2.23, "gap_type": "direct", "least_direct_gap_eV": 2.23, "band_gap_with_spin_orbit_eV": 2.08, "sizes_of_the_largest_moments_within_atomic_spheres_μB": {"Fe": 3.88, "I": 0.13}}, "structure": {"cell": {"a": 12.795, "b": 9.469, "c": 9.31, "beta": 109.03}, "sites": [["Rb", "2a", 0, 0, 0], ["K", "2c", 0, 0, 0.5], ["Fe", "4i", 0.3745, 0, 0.1986], ["I", "4i", 0.2505, 0, 0.3653], ["I", "4i", 0.2661, 0, 0.9162], ["I", "8j", 0.0075, 0.288, 0.2651]], "relaxed_in": "r²SCAN+U+rVV10 (U = 2.5 eV on Fe)", "starting_structure": "a calculated one from the Alexandria database"}, "ground_state": {"method": "r²SCAN+U+rVV10", "program": "dft", "energy_above_hull_meV_per_atom": 96, "band_gap_eV": 1.5, "band_gap_with_spin_orbit_eV": 1.35, "magnetic_order": "antiferromagnetic"}, "notes_on_the_results": {"notes": ["The gap with spin–orbit coupling is HSE06's, less the 0.15 eV that the coupling takes from the gap in r²SCAN+U+rVV10 on this structure.", "The remaining notes are on the crystal's structure and ground state.", "The crystal's relaxation began in space group P-3m1 with 12 atoms in the primitive cell, and didn't keep that symmetry.", "Against the structure on which the magnetic orders were first compared, the lowest one's relaxation strains the crystal by up to 28.1% and shifts atoms by up to 1.46 Å.", "The ground state's band edges weren't searched for again with spin–orbit coupling, so its gap with that may be too wide."]}, "run_times": {"this_property": ["HSE06 single point with band energies (24 atoms, 6 k-points, bands at 7 k-points, spin-polarised): 85 s on 32 vCPUs (Intel Xeon)."]}}